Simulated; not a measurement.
{"formula": "Sr3La3Si4", "space_group": "Amm2", "property": "orbital make-up of the electronic states", "method": {"name": "r²SCAN, with Löwdin's projections of the states", "program": "our DFT code", "known_error": "In our tests on 61 crystals, our DFT code and VASP agreed within 0.05 eV on a centre and 1 point on a share nine times in ten, but another choice of orbitals often changes a share by 10 to 60% of itself, and typically moves a centre by 0.1 eV, or by 0.3 for an early metal's d and 0.7 for a metal's p."}, "notes": ["Our DFT code projects the states on free atoms' orbitals, made orthogonal by Löwdin's method, and our own script averages over energy, so counts and shares are approximate.", "A shell's centre is the mean energy of the middle 80% of its filled states, over all its element's atoms, and its marks are the means around their 10% and 90% points. Its count includes its share of the bonds, so a formally empty shell has one too.", "Energies are from the Fermi level, and states are counted down to −12 eV, or −17 for La 5d and Si 3p. A shell may have gaps between its marks, so its centre is a mean and needn't be a level. Weight in a distant band can pull a mark far out, and the centre too.", "Densities of states are of both spins, and are converged to about 5%, except beside narrow peaks and in dips. Those at the Fermi level are averaged over about 0.1 eV, so beside a steep edge they take in its tail.", "The rest of the states lies in shells that aren't named, such as most elements' outer s, or in no orbital, as between the atoms. Most metals' empty p shells aren't projected on, so their neighbours' counts and shares take in part of that weight.", "The empty d shell of Sr is projected on for the shares, and not for the counts.", "The d shells of Sr and La are wide enough to take in part of the neighbours' states, so their weight in the filled states and at the Fermi level can be too high.", "The f shell of La is empty in the free atom, so its count is mixed in from other states, and its weight in the filled states and at the Fermi level depends much on the projection."], "caution": "The crystal's structure or ground state is in some doubt; see the notes after the results.", "structure": {"cell": {"a": 4.603, "b": 11.262, "c": 11.482}, "sites": [["Sr", "2a", 0, 0, 0], ["Sr", "4e", 0.5, 0.2479, 0.0766], ["La", "2a", 0, 0, 0.6544], ["La", "4d", 0, 0.174, 0.328], ["Si", "2b", 0.5, 0, 0.2275], ["Si", "2b", 0.5, 0, 0.437], ["Si", "4e", 0.5, 0.1085, 0.8198]], "relaxed_in": "r²SCAN", "starting_structure": "a calculated one from the Alexandria database"}, "values": {"filled_shells": {"La 5d": {"electrons_per_atom": 2.3, "centre_eV": -1.4, "lower_mark_eV": -5.3, "upper_mark_eV": -0.2}, "La 4f": {"electrons_per_atom": 0.1, "centre_eV": -1.02, "lower_mark_eV": -3.7, "upper_mark_eV": -0.2}, "Si 3p": {"electrons_per_atom": 3.3, "centre_eV": -1.71, "lower_mark_eV": -3.8, "upper_mark_eV": -0.5}}, "states_at_the_fermi_level_per_eV_per_atom": 0.23, "mean_states_per_eV_per_atom_in_ranges_from_the_fermi_level": {"−1.5 to 0 eV": 0.79, "−0.3 to 0 eV": 0.73, "0 to 0.3 eV": 0.25, "0 to 1.5 eV": 0.67}, "shares_at_the_fermi_level_percent": {"La 5d": 34, "Si 3p": 33, "Sr 4d": 19, "La 4f": 5, "the rest": 10}, "states_at_the_fermi_level_per_eV_per_atom_of_its_element": {"Sr 4d": 0.14, "La 5d": 0.26, "La 4f": 0.035, "Si 3p": 0.19}}, "ground_state": {"method": "r²SCAN", "program": "our DFT code", "energy_above_hull_meV_per_atom": 36, "magnetic_order": "antiferromagnetic"}, "notes_on_the_results": {"notes": ["Within 1.5 eV of the Fermi level the density of states, per eV and atom and averaged over about 0.1 eV, is highest (1.22) at +1.25 eV. Within 1.5 eV of the Fermi level it is lowest (0.18) at +0.05 eV.", "The remaining notes are on the crystal's structure and ground state.", "Only some starts reach its moments, and DFT often gives such a metal moments that the real one lacks, so this one's may not be real."]}, "run_times": {"this_property": ["Our DFT code, r²SCAN single point with density of states, 4 runs (20 atoms, 96 k-points, 504-point k-mesh for the density of states, spin-polarised): 7.9 to 9.2 min each on 16 vCPUs (AMD EPYC), summing to 33 min.", "Of these, the runs added for the analysis of the shells (methods run: r²SCAN) used 4.3 vCPU-hours.", "Of these, the runs added for the analysis of the Fermi level (methods run: r²SCAN) used 4.6 vCPU-hours.", "A calculation may also rest on runs that weren't added for it."]}}